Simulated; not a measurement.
{"formula": "C26H29NO6", "space_group": "P1", "property": "orbital make-up of the electronic states", "method": {"name": "r²SCAN+rVV10, with Löwdin's projections of the states", "program": "our DFT code", "known_error": "In our tests on 61 crystals, our DFT code and VASP agreed within 0.05 eV on a centre and 1 point on a share nine times in ten, but another choice of orbitals often changes a share by 10 to 60% of itself, and typically moves a centre by 0.1 eV, or by 0.3 for an early metal's d and 0.7 for a metal's p."}, "notes": ["Our DFT code projects the states on free atoms' orbitals, made orthogonal by Löwdin's method, and our own script averages over energy, so counts and shares are approximate.", "A shell's centre is the mean energy of the middle 80% of its filled states, over all its element's atoms, and its marks are the means around their 10% and 90% points. Its count includes its share of the bonds, so a formally empty shell has one too.", "Energies are from the valence-band top, and states are counted down to −12 eV. A shell may have gaps between its marks, so its centre is a mean and needn't be a level. Weight in a distant band can pull a mark far out, and the centre too.", "The shares of the highest filled and the lowest empty state are means over any states that are degenerate with them. Those within 0.3 eV can differ, since a flatter band nearby can outweigh that state.", "The rest of the states lies in shells that aren't named, such as most elements' outer s, or in no orbital, as between the atoms.", "The remaining notes are on the crystal's structure and ground state.", "In a crystal of molecules, the gap in r²SCAN+rVV10 was typically 35 to 45% narrower than by G₀W₀ in our tests."], "caution": "Some of these results are doubtful; see the notes after them.", "values": {"filled_shells": {"C 2p": {"electrons_per_atom": 2.8, "centre_eV": -5.34, "lower_mark_eV": -9.6, "upper_mark_eV": -1.6}, "H 1s": {"electrons_per_atom": 0.6, "centre_eV": -6.06, "lower_mark_eV": -10.3, "upper_mark_eV": -3.1}, "O 2p": {"electrons_per_atom": 4.7, "centre_eV": -4.21, "lower_mark_eV": -8.7, "upper_mark_eV": -1.3}, "N 2p": {"electrons_per_atom": 3.1, "centre_eV": -7.25, "lower_mark_eV": -11.0, "upper_mark_eV": -3.3}}, "shares_within_0.3_eV_of_the_valence_band_top_percent": {"C 2p": 63, "O 2p": 32, "H 1s": 2, "the rest": 2}, "shares_within_0.3_eV_of_the_conduction_band_bottom_percent": {"C 2p": 87, "H 1s": 3, "O 2p": 2, "the rest": 8}, "shares_of_the_highest_filled_state_percent": {"C 2p": 63, "O 2p": 33, "H 1s": 2, "the rest": 2}, "shares_of_the_lowest_empty_state_percent": {"C 2p": 88, "H 1s": 3, "O 2p": 1, "the rest": 8}}, "structure": {"cell": {"a": 6.522, "b": 7.715, "c": 10.804, "alpha": 73.03, "beta": 86.13, "gamma": 87.87}, "sites": [["C", "1a", 0, 0, 0], ["C", "1a", 0.0006, 0.6821, 0.9921], ["C", "1a", 0.1103, 0.2274, 0.8123], ["C", "1a", 0.1171, 0.0429, 0.8709], ["C", "1a", 0.1376, 0.9452, 0.1151], ["C", "1a", 0.1428, 0.7213, 0.8679], ["C", "1a", 0.1839, 0.9195, 0.8062], ["C", "1a", 0.1983, 0.3011, 0.6879], ["C", "1a", 0.2275, 0.4513, 0.1385], ["C", "1a", 0.2595, 0.7725, 0.1207], ["C", "1a", 0.2673, -0.0094, 0.6797], ["C", "1a", 0.2781, 0.1773, 0.6234], ["C", "1a", 0.5021, 0.0324, 0.3419], ["C", "1a", 0.5241, 0.8597, 0.4272], ["C", "1a", 0.627, 0.0699, 0.8751], ["C", "1a", 0.6564, 0.1592, 0.324], ["C", "1a", 0.6614, 0.1779, 0.967], ["C", "1a", 0.6993, 0.8128, 0.4982], ["C", "1a", 0.7155, 0.9062, 0.8941], ["C", "1a", 0.729, 0.626, 0.5909], ["C", "1a", 0.7431, 0.4804, 0.5193], ["C", "1a", 0.8324, 0.112, 0.3932], ["C", "1a", 0.8525, 0.9402, 0.4802], ["C", "1a", 0.8588, 0.8422, 0.0023], ["C", "1a", 0.8899, 0.183, 0.9907], ["C", "1a", 0.8877, 0.5346, 0.399], ["H", "1a", 0.0001, 0.6102, 0.1915], ["H", "1a", 0.0423, 0.9279, 0.2054], ["H", "1a", 0.0713, 0.6673, 0.7986], ["H", "1a", 0.1164, 0.3492, 0.139], ["H", "1a", 0.1537, 0.5135, 0.5386], ["H", "1a", 0.245, 0.0542, 0.1063], ["H", "1a", 0.286, 0.6418, 0.8872], ["H", "1a", 0.2884, 0.4215, 0.2341], ["H", "1a", 0.3252, 0.9004, 0.6247], ["H", "1a", 0.3354, 0.7217, 0.2116], ["H", "1a", 0.3506, 0.4532, 0.0648], ["H", "1a", 0.3456, 0.2303, 0.5255], ["H", "1a", 0.3748, 0.7921, 0.0398], ["H", "1a", 0.3625, 0.0687, 0.2903], ["H", "1a", 0.4029, 0.7621, 0.4393], ["H", "1a", 0.4427, 0.5592, 0.6608], ["H", "1a", 0.5256, 0.1262, 0.7974], ["H", "1a", 0.5921, 0.1039, 0.063], ["H", "1a", 0.6005, 0.4188, 0.8453], ["H", "1a", 0.591, 0.4611, 0.4896], ["H", "1a", 0.6396, 0.295, 0.2588], ["H", "1a", 0.6895, 0.8222, 0.8316], ["H", "1a", 0.7703, 0.7994, 0.0961], ["H", "1a", 0.7957, 0.3524, 0.5854], ["H", "1a", 0.8719, 0.6241, 0.6383], ["H", "1a", 0.9019, 0.2261, 0.0775], ["H", "1a", 0.9072, 0.5647, 0.9985], ["H", "1a", 0.9533, 0.2094, 0.381], ["H", "1a", 0.9887, 0.905, 0.5355], ["O", "1a", 0.0777, 0.5522, 0.4104], ["O", "1a", 0.2021, 0.4839, 0.6326], ["O", "1a", 0.5725, 0.583, 0.6936], ["O", "1a", 0.5688, 0.3517, 0.9364], ["O", "1a", 0.8124, 0.5623, 0.2905], ["O", "1a", 0.9962, 0.3193, 0.8846], ["N", "1a", 0.1186, 0.6284, 0.114]], "relaxed_in": "r²SCAN+rVV10", "starting_structure": "a measured one from the Crystallography Open Database"}, "ground_state": {"method": "r²SCAN+rVV10", "program": "our DFT code", "energy_above_hull_meV_per_atom": 175, "magnetic_order": "none"}, "notes_on_the_results": {"notes": ["What a shell has below the lowest energy that is counted, as in the 2s bands of N, O and F, is left out, so its count can be short. That limit may run through a band here, so the marks and centres of H 1s and N 2p may depend on it.", "The remaining notes are on the crystal's structure and ground state.", "Its volume ends 5% smaller than in the measured structure from which it began. The calculation leaves out thermal and zero-point expansion."]}, "run_times": {"this_property": ["Our DFT code, r²SCAN+rVV10 single point with density of states (62 atoms, 48 k-points, 432-point k-mesh for the density of states): 4.1 min on 16 vCPUs (AMD EPYC)."]}}